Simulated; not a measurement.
{"formula": "ZnPSeS2", "space_group": "C2/m", "property": "lattice thermal conductivity", "of": {"temperature_K": 600}, "method": {"name": "the phonons' Boltzmann equation with three-phonon, four-phonon and isotope scattering, and wave-like tunnelling between branches, on forces from r²SCAN+rVV10", "program": "The DFT code, phono3py 4.13 and FourPhonon 1.3, with our own scripts for the force constants", "known_error": "In our tests near 300 K, some in PBEsol, crystals that were too anharmonic for this method or had imaginary modes came out at 0.3 to 4 times the measured value."}, "notes": ["Se and S are ordered here on sites with like surroundings, over which a real sample may mix them at random. The conductivity is the ordered model's. Scattering by disorder is left out, so the disordered alloy's may be several times lower, above all where it mixes unlike masses.", "Wavevectors q are in the reciprocal axes of the conventional cell.", "The remaining notes are on the crystal's structure and ground state.", "The gap in r²SCAN+rVV10 is typically 20 to 30% too narrow, by our tests."], "caution": "Some of these results are doubtful; see the notes after them.", "structure": {"cell": {"a": 6.109, "b": 10.396, "c": 6.917, "beta": 106.89}, "sites": [["Zn", "4g", 0, 0.1693, 0], ["P", "4i", 0.4376, 0, 0.8336], ["Se", "4i", 0.2464, 0, 0.2564], ["S", "8j", 0.2442, 0.3345, 0.2394]], "relaxed_in": "r²SCAN+rVV10", "starting_structure": "a calculated one, made by putting other elements into a structure from the Materials Project or the Crystallography Open Database and relaxing it with the learned potential PET-OMat"}, "values": {"conductivity_W_per_m_K": null}, "ground_state": {"method": "r²SCAN+rVV10", "program": "dft", "energy_above_hull_meV_per_atom": 5, "magnetic_order": "none"}, "notes_on_the_results": {"notes": ["The conductivity isn't settled, since at 600 K the calculated widths of its phonons are on average 15.1% of their frequencies, counting none as over 100%, and we trust this perturbation theory only up to 8%. The fitted force constants give no imaginary phonon.", "Much of the heat would pass by tunnelling between modes, which this method overestimates in a crystal of weakly bound layers, chains or molecules. The solution itself came to 0.69 W/(m K), as a mean over directions. That and the figures below may be far off, and count as no values. In our tests, crystals that were too anharmonic mostly came out at 0.4 to 0.9 times their measured conductivities, but CuI at 4 times. The force constants were fitted to the forces in 142 randomly displaced supercells, with Born charges found by perturbation theory with r²SCAN.", "By direction, the solution came to 0.70 W/(m K) along a, 0.87 along b and 0.53 along c, and its principal values are 0.50, 0.70 and 0.87. The lowest lies 6° from the normal to a and b. The lowest isn't settled, since much of it is tunnelling between modes, which this method overestimates across weakly bound layers or chains.", "The heat capacity is 1.90 MJ/(m³ K). In displacements as large as classical thermal motion's, the cubic forces are 23% of the harmonic ones. The strongest bonds set that figure, which says little of a loosely held atom. Over all the modes, most of which carry little heat, the phonons' widths are on average 15.1% of their frequencies. Four-phonon collisions make 24% of the scattering of those that carry the heat.", "Half of the heat is carried by phonons below 37 cm⁻¹, and nine tenths below 95, in a spectrum that reaches 598 and whose widest gap runs from 381 to 481. Half is carried by free paths of over 11 nm, in modes that hold 0.33% of the heat capacity. Half is carried by phonons that are faster than 2.5 km/s, and half by those that live longer than 3.9 ps. These medians follow whichever modes still carry the heat, so more scattering can raise them.", "By frequency, in steps of 25 cm⁻¹ from zero, the shares of the heat are 32, 46, 9, 4, 2, 2, 1, 0 and 1%, with 4% above 225. By branch, counted from the lowest at each wavevector, the first 6 carry 31, 21, 29, 7, 1 and 1%, and the other 24 together 10%.", "These are the 8 modes with the largest shares of the heat on this mesh of 990 wavevectors, each with its number of equivalent wavevectors, its frequency, speed and lifetime, and their joint share: branch 3 at q = (0, 1/5, 1/9), ×4, 38 cm⁻¹, 5.4 km/s, 5.9 ps, 5.0%; branch 1 at q = (1/11, 0, −1/9), ×2, 15 cm⁻¹, 2.5 km/s, 51 ps, 4.9%; branch 3 at q = (0, 0, 1/9), ×2, 16 cm⁻¹, 2.9 km/s, 35 ps, 4.3%; branch 3 at q = (0, 1/5, 0), ×2, 37 cm⁻¹, 5.6 km/s, 6.1 ps, 3.6%; branch 3 at q = (0, 1/5, 2/9), ×4, 40 cm⁻¹, 4.8 km/s, 4.8 ps, 2.4%; branch 1 at q = (0, 1/5, 1/9), ×4, 18 cm⁻¹, 2.5 km/s, 13 ps, 2.3%; branch 2 at q = (0, 0, 1/9), ×2, 8 cm⁻¹, 1.6 km/s, 51 ps, 1.9%; branch 1 at q = (0, 0, 1/9), ×2, 8 cm⁻¹, 1.4 km/s, 62 ps, 1.9%. The modes nearest Γ also stand for the longer waves that the mesh misses, so their shares, and those of the lowest frequencies, depend on the mesh. The four-phonon rates are sampled at random, so the lifetime and share of a mode that is scattered mostly that way can be far off.", "It would be 24% higher without four-phonon scattering, the same with one isotope of each element, and 1% higher by relaxation times. Tunnelling between modes gives 35% of it, or 0.24 W/(m K), which is left out of the shares of the heat above. Our own correction for the longest sound waves, which phono3py's mesh samples poorly, gives 11% of the conductivity. In grains of 100 nm, whose walls scatter every phonon, it is 0.61 W/(m K), or 88% as much. That includes 0.24 W/(m K) of tunnelling, which was calculated again with the walls' scattering added to the modes' widths. Of the heat in those grains, tunnelling aside, half is carried below 38 cm⁻¹ and nine tenths below 116, and the lowest three branches carry 77%. Tunnelling isn't calculated again for the mean values without four-phonon scattering and with one isotope of each element, but is held at 0.24 W/(m K).", "By the fitted force constants, the lowest optical mode at Γ is 54 cm⁻¹, with 73% of its kinetic energy on Zn and 20% on Se; and the lowest mode of the waves that double the cell, at q = (0, 0, 1/2), is 21 cm⁻¹, moving the atoms mostly along b, with 33% of its kinetic energy on Se, 30% on Zn, 25% on S and 12% on P. Under 40 cm⁻¹ the fit can be off by tens of cm⁻¹, and can hide a weak instability. A mode can be low because its atoms are heavy, so these shares needn't show which atom is held most loosely.", "At 600 K its phonons are strongly damped. Heat then also shifts their frequencies, which is left out, and can change the value by a third or more.", "A separate calculation of its harmonic spectrum, by frozen waves, found no imaginary mode at its own wavevectors."]}, "run_times": {"this_property": ["Drawing of randomly displaced supercells: 1 s on 4 vCPUs (Intel Xeon).", "r²SCAN+rVV10 single point, 140 runs: from 6 s (30 atoms, 12 k-points) to 20 s (50 atoms, 12 k-points) on 16 vCPUs (AMD EPYC), summing to 23 min.", "r²SCAN+rVV10 single point, 6 runs (30 atoms): from 15 s (2×2×2 k-mesh) to 17 s (9 k-points) on 4 vCPUs (AMD EPYC), summing to 99 s.", "r²SCAN DFPT permittivity and Born charges with their ground state (10 atoms, 84 k-points, further k-points of its own for the field's response): 30 s on 16 vCPUs (AMD EPYC).", "phono3py and FourPhonon, phonon Boltzmann transport with three-phonon scattering and randomly sampled four-phonon processes, after a fit of force constants to given forces (10 atoms, 990 three-phonon q-points): 11 min on 16 vCPUs (AMD EPYC).", "Together these used 9.4 vCPU-hours."]}}